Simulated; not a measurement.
{"formula": "Ba3DyRu2O9", "space_group": "P6_3/mmc", "property": "infrared spectrum", "method": {"name": "r²SCAN, from the harmonic vibrations at Γ and the Born charges, with those charges from Berry phases, and with the electronic permittivity in HSE06", "program": "our DFT code", "known_error": "In our tests of r²SCAN on 200 measured infrared and Raman lines of 41 crystals, half of the frequencies were within 1.6% and nine in ten within 7%, soft ones worst, but no intensity was compared with a measurement; none of those tests used our PAW files with 4f in the core or was on a magnet."}, "notes": ["In our tests HSE06's electronic permittivity was 5% below the measured one in MnO, and 7 to 25% below PBEsol+U's in four oxides.", "By symmetry, the optical modes are 5A1g + 6E1g + 8E2g, seen in Raman spectra alone; 6A2u + 8E1u, seen in infrared spectra alone; and A1u + 2A2g + 6B1g + 2B1u + B2g + 6B2u + 7E2u, seen in neither.", "Only a few kinds of bond are examined in naming a mode's motion, so it may also stretch others.", "The lines are at their harmonic, transverse frequencies. Stability away from Γ wasn't calculated. Intensities are areas, averaged over directions and for a mole of the formula as it's written. A relative one has the largest as 100, and is null where symmetry forbids the line. Brackets give the direction of the field that is absorbed. Only the main shares of the kinetic energy are given.", "The remaining notes are on the crystal's structure and ground state.", "Dy is calculated as trivalent, with its 4f electrons held in the core, so their moment and levels are left out. Its PAW file is pslibrary's, regenerated with an added f projector that was set by agreement with VASP.", "r²SCAN can choose the wrong magnetic order, or give one to a crystal that really has none."], "caution": "The crystal's structure or ground state is in some doubt; see the notes after the results.", "structure": {"cell": {"a": 5.911, "c": 14.463}, "sites": [["Ba", "2b", 0, 0, 0.25], ["Ba", "4f", "1/3", "2/3", 0.0982], ["Dy", "2a", 0, 0, 0], ["Ru", "4f", "1/3", "2/3", 0.6617], ["O", "6h", 0.5111, 0.0222, 0.25], ["O", "12k", 0.1758, 0.3516, 0.5886]], "relaxed_in": "r²SCAN", "starting_structure": "a measured one from the Crystallography Open Database"}, "values": {"infrared_active_lines": 14, "strongest_line_cm-1": 604, "its_intensity_km_per_mol": 4354, "total_intensity_km_per_mol": 16722, "highest_polar_longitudinal_frequency_cm-1": 737, "lines": [{"frequency_cm-1": 52, "symmetry": "A2g", "relative_intensity": null, "raman_active": false, "kinetic_energy": "O 100%", "motion": "turns Ru₂O₉ groups"}, {"frequency_cm-1": 54, "symmetry": "E2u", "relative_intensity": null, "raman_active": false, "kinetic_energy": "Ba 36%, Dy 27%, O 22%"}, {"frequency_cm-1": 63, "symmetry": "E2g", "relative_intensity": null, "raman_active": true, "kinetic_energy": "Ba 81%"}, {"frequency_cm-1": 65, "symmetry": "B1g", "relative_intensity": null, "raman_active": false, "kinetic_energy": "Ba 98%"}, {"frequency_cm-1": 71, "symmetry": "A2u (∥ c)", "relative_intensity": 5, "raman_active": false, "kinetic_energy": "Ba 74%"}, {"frequency_cm-1": 74, "symmetry": "E1g", "relative_intensity": null, "raman_active": true, "kinetic_energy": "O 55%, Ba 29%, Ru 16%", "motion": "turns Ru₂O₉ groups"}, {"frequency_cm-1": 81, "symmetry": "A1g", "relative_intensity": null, "raman_active": true, "kinetic_energy": "Ba 99%"}, {"frequency_cm-1": 86, "symmetry": "B2u", "relative_intensity": null, "raman_active": false, "kinetic_energy": "Ba 98%"}, {"frequency_cm-1": 91, "symmetry": "E1u (⊥ c)", "relative_intensity": 2, "raman_active": false, "kinetic_energy": "Ba 88%"}, {"frequency_cm-1": 102, "symmetry": "E1g", "relative_intensity": null, "raman_active": true, "kinetic_energy": "Ba 71%, O 25%"}, {"frequency_cm-1": 102, "symmetry": "E2g", "relative_intensity": null, "raman_active": true, "kinetic_energy": "Ba 99%"}, {"frequency_cm-1": 103, "symmetry": "E2u", "relative_intensity": null, "raman_active": false, "kinetic_energy": "Ba 61%, O 23%"}, {"frequency_cm-1": 108, "symmetry": "B1g", "relative_intensity": null, "raman_active": false, "kinetic_energy": "Ba 100%"}, {"frequency_cm-1": 108, "symmetry": "A2u (∥ c)", "relative_intensity": 3, "raman_active": false, "kinetic_energy": "Ba 73%, Ru 17%"}, {"frequency_cm-1": 109, "symmetry": "E1u (⊥ c)", "relative_intensity": 17, "raman_active": false, "kinetic_energy": "Ba 63%, O 15%"}, {"frequency_cm-1": 114, "symmetry": "B1u", "relative_intensity": null, "raman_active": false, "kinetic_energy": "O 100%", "motion": "turns Ru₂O₉ groups"}, {"frequency_cm-1": 127, "symmetry": "E2g", "relative_intensity": null, "raman_active": true, "kinetic_energy": "O 60%, Ru 22%, Ba 18%"}, {"frequency_cm-1": 142, "symmetry": "B2g", "relative_intensity": null, "raman_active": false, "kinetic_energy": "O 100%", "motion": "bends Ru₂O₉ groups"}, {"frequency_cm-1": 147, "symmetry": "B2u", "relative_intensity": null, "raman_active": false, "kinetic_energy": "Dy 84%"}, {"frequency_cm-1": 150, "symmetry": "B1g", "relative_intensity": null, "raman_active": false, "kinetic_energy": "Ru 73%, O 25%", "motion": "shifts Ru₂O₉ groups"}, {"frequency_cm-1": 169, "symmetry": "E2g", "relative_intensity": null, "raman_active": true, "kinetic_energy": "O 74%, Ru 25%", "motion": "bends Ru₂O₉ groups"}, {"frequency_cm-1": 176, "symmetry": "E1u (⊥ c)", "relative_intensity": 21, "raman_active": false, "kinetic_energy": "O 45%, Dy 41%"}, {"frequency_cm-1": 181, "symmetry": "E2u", "relative_intensity": null, "raman_active": false, "kinetic_energy": "Dy 62%, O 33%"}, {"frequency_cm-1": 186, "symmetry": "A2u (∥ c)", "relative_intensity": 18, "raman_active": false, "kinetic_energy": "Dy 71%"}, {"frequency_cm-1": 188, "symmetry": "A1u", "relative_intensity": null, "raman_active": false, "kinetic_energy": "O 100%", "motion": "bends Ru₂O₉ groups"}, {"frequency_cm-1": 199, "symmetry": "E1u (⊥ c)", "relative_intensity": 10, "raman_active": false, "kinetic_energy": "O 73%, Dy 23%", "motion": "bends Ru₂O₉ groups"}, {"frequency_cm-1": 238, "symmetry": "A2g", "relative_intensity": null, "raman_active": false, "kinetic_energy": "O 100%", "motion": "bends Ru₂O₉ groups"}, {"frequency_cm-1": 249, "symmetry": "B1u", "relative_intensity": null, "raman_active": false, "kinetic_energy": "O 100%", "motion": "bends Ru₂O₉ groups"}, {"frequency_cm-1": 255, "symmetry": "E2u", "relative_intensity": null, "raman_active": false, "kinetic_energy": "O 82%, Ru 16%", "motion": "bends Ru₂O₉ groups"}, {"frequency_cm-1": 256, "symmetry": "E1g", "relative_intensity": null, "raman_active": true, "kinetic_energy": "Ru 66%, O 34%", "motion": "bends Ru₂O₉ groups"}, {"frequency_cm-1": 281, "symmetry": "E1u (⊥ c)", "relative_intensity": 12, "raman_active": false, "kinetic_energy": "O 87%", "motion": "bends Ru₂O₉ groups"}, {"frequency_cm-1": 286, "symmetry": "E2u", "relative_intensity": null, "raman_active": false, "kinetic_energy": "Ru 52%, O 46%", "motion": "bends Ru₂O₉ groups"}, {"frequency_cm-1": 287, "symmetry": "A1g", "relative_intensity": null, "raman_active": true, "kinetic_energy": "Ru 54%, O 46%", "motion": "bends Ru₂O₉ groups"}, {"frequency_cm-1": 297, "symmetry": "B2u", "relative_intensity": null, "raman_active": false, "kinetic_energy": "Ru 48%, O 37%", "motion": "bends Ru₂O₉ groups"}, {"frequency_cm-1": 319, "symmetry": "E2g", "relative_intensity": null, "raman_active": true, "kinetic_energy": "O 87%", "motion": "bends Ru₂O₉ groups"}, {"frequency_cm-1": 325, "symmetry": "A2u (∥ c)", "relative_intensity": 26, "raman_active": false, "kinetic_energy": "O 71%, Ru 29%", "motion": "bends Ru₂O₉ groups"}, {"frequency_cm-1": 326, "symmetry": "E1g", "relative_intensity": null, "raman_active": true, "kinetic_energy": "O 90%", "motion": "bends Ru₂O₉ groups"}, {"frequency_cm-1": 350, "symmetry": "E2g", "relative_intensity": null, "raman_active": true, "kinetic_energy": "O 91%", "motion": "bends Ru₂O₉ groups"}, {"frequency_cm-1": 350, "symmetry": "E1u (⊥ c)", "relative_intensity": 8, "raman_active": false, "kinetic_energy": "O 85%", "motion": "bends Ru₂O₉ groups"}, {"frequency_cm-1": 358, "symmetry": "B1g", "relative_intensity": null, "raman_active": false, "kinetic_energy": "O 92%", "motion": "bends Ru₂O₉ groups"}, {"frequency_cm-1": 393, "symmetry": "B2u", "relative_intensity": null, "raman_active": false, "kinetic_energy": "O 68%, Ru 32%", "motion": "bends Ru₂O₉ groups"}, {"frequency_cm-1": 399, "symmetry": "E2u", "relative_intensity": null, "raman_active": false, "kinetic_energy": "O 100%", "motion": "stretches Ru–O antisymmetrically"}, {"frequency_cm-1": 400, "symmetry": "E1g", "relative_intensity": null, "raman_active": true, "kinetic_energy": "O 100%", "motion": "stretches Ru–O antisymmetrically"}, {"frequency_cm-1": 402, "symmetry": "A1g", "relative_intensity": null, "raman_active": true, "kinetic_energy": "O 63%, Ru 36%", "motion": "bends Ru₂O₉ groups"}, {"frequency_cm-1": 461, "symmetry": "A2u (∥ c)", "relative_intensity": 37, "raman_active": false, "kinetic_energy": "O 84%, Ru 15%", "motion": "stretches Ru–O"}, {"frequency_cm-1": 502, "symmetry": "B1g", "relative_intensity": null, "raman_active": false, "kinetic_energy": "O 85%", "motion": "stretches Ru–O"}, {"frequency_cm-1": 519, "symmetry": "E1u (⊥ c)", "relative_intensity": 55, "raman_active": false, "kinetic_energy": "O 82%, Ru 18%", "motion": "stretches Ru–O"}, {"frequency_cm-1": 520, "symmetry": "E2g", "relative_intensity": null, "raman_active": true, "kinetic_energy": "O 84%, Ru 16%", "motion": "stretches Ru–O"}, {"frequency_cm-1": 585, "symmetry": "E2u", "relative_intensity": null, "raman_active": false, "kinetic_energy": "O 95%", "motion": "stretches Ru–O antisymmetrically"}, {"frequency_cm-1": 593, "symmetry": "B2u", "relative_intensity": null, "raman_active": false, "kinetic_energy": "O 91%", "motion": "stretches Ru–O symmetrically"}, {"frequency_cm-1": 594, "symmetry": "A1g", "relative_intensity": null, "raman_active": true, "kinetic_energy": "O 94%", "motion": "stretches Ru–O symmetrically"}, {"frequency_cm-1": 604, "symmetry": "E1u (⊥ c)", "relative_intensity": 100, "raman_active": false, "kinetic_energy": "O 95%", "motion": "stretches Ru–O antisymmetrically"}, {"frequency_cm-1": 605, "symmetry": "E1g", "relative_intensity": null, "raman_active": true, "kinetic_energy": "O 96%", "motion": "stretches Ru–O antisymmetrically"}, {"frequency_cm-1": 623, "symmetry": "E2g", "relative_intensity": null, "raman_active": true, "kinetic_energy": "O 96%", "motion": "stretches Ru–O antisymmetrically"}, {"frequency_cm-1": 635, "symmetry": "A2u (∥ c)", "relative_intensity": 70, "raman_active": false, "kinetic_energy": "O 98%", "motion": "stretches Ru–O symmetrically"}, {"frequency_cm-1": 728, "symmetry": "B2u", "relative_intensity": null, "raman_active": false, "kinetic_energy": "O 94%", "motion": "stretches Ru–O symmetrically"}, {"frequency_cm-1": 790, "symmetry": "B1g", "relative_intensity": null, "raman_active": false, "kinetic_energy": "O 95%", "motion": "stretches Ru–O symmetrically"}, {"frequency_cm-1": 797, "symmetry": "A1g", "relative_intensity": null, "raman_active": true, "kinetic_energy": "O 96%", "motion": "stretches Ru–O symmetrically"}]}, "ground_state": {"method": "r²SCAN", "program": "our DFT code", "energy_above_hull_meV_per_atom": 0, "magnetic_order_without_4f_moments": "antiferromagnetic"}, "notes_on_the_results": {"notes": ["The Born charges, as means over directions and each element's atoms, are 2.82 for Ba, 5.96 for Dy, 4.49 for Ru and −2.60 for O. A line's dipole needn't follow from the mean Born charges, since their principal values run from 1.59 to 3.06 for Ba and from −5.13 to −1.59 for O.", "The remaining notes are on the crystal's structure and ground state.", "Without a U, the gap in r²SCAN of a compound with moments on an open d shell can be several times too narrow.", "The ground state leaves out spin–orbit coupling, which is strong on Ru, and can change or remove the moments, and with them the order and any gap."]}, "run_times": {"this_property": ["Our DFT code, r²SCAN finite-difference Γ-point phonons with their ground state (30 atoms, 81 k-points, spin-polarised): 26 min on 16 vCPUs (AMD EPYC).", "Our DFT code, r²SCAN single point with Berry-phase polarisation, 15 runs (30 atoms, 147 k-points, spin-polarised): 43 s to 2.7 min each on 16 vCPUs (AMD EPYC), summing to 22 min.", "Our DFT code, HSE06 single point (30 atoms, 32 k-points, spin-polarised): 9.2 min on 16 vCPUs (AMD EPYC).", "Our DFT code, HSE06 DFPT permittivity and Born charges with their ground state (30 atoms, 32 k-points, spin-polarised): 37 min on 32 vCPUs (AMD EPYC).", "Together these used 35 vCPU-hours."]}}